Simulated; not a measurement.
{"material": "amorphous SiO₂/largely crystalline HfO₂ with an oxide layer of 75% Yb and 25% In", "family": "dipole layers between amorphous silica and largely crystalline hafnia", "design": {"dopant": "Yb", "codopant": "In", "share": 25}, "added_cations_1e14_per_cm2": {"In": 1.81, "Yb": 5.44}, "method": "Learned potentials made this structure. NEP89 quenched the two films, and PET-MAD relaxed them, and then, with every mass set to 25 u, melted the middle of the stack at 5000 K, held it at 3200 K for 4.5 ps, cooled it to 1400 K in 9 ps and then to 100 K, and relaxed it. r²SCAN in VASP at 420 eV (PAW, Γ point, dipole correction) then relaxed it for up to 12 steps, towards 0.12 eV/Å. Atoms tagged 0 stayed where the potentials put them, and those tagged 2 moved as one body. A threshold shift is the vacuum step of a blank, which is the same stack with a layer of HfO₂, less this stack's. The learned potential is poor for open 4f shells, so it melted Lu in place of Yb, and only the DFT relaxation tells the two apart. There Yb is trivalent, with its 4f electrons held in the core, so their levels are left out of the gap. Our DFT code has no PAW file of Eu, Gd or Yb with 4f in the core, so VASP calculated these cells. The undoped ones are our DFT code's.", "check_against_measurements": "This method missed its check: for six elements, differences between mean shifts were 0.32 V off, where 0.25 was allowed and predicting no change gives 0.44. That supports a large change's direction, and not its size. The other quantities are unchecked. No measured shift was compared for In. No measured shift was compared for Yb.", "limits": "There is no silicon channel, gate metal or fixed charge, and the layer was put at the interface by hand. The potentials have no explicit long-range electrostatics. PET-MAD's energies favour large dipoles more than r²SCAN's do, so it probably exaggerates differences between layers. The slab's free faces can set its gap. The melt's height is fixed by an assumed volume for each oxide, which the added thickness mostly repeats.", "note": "This is one small glass. Its step scatters from glass to glass by 0.6 to 1.2 V, depending on the layer, so only the mean of many is a prediction. A state's shares are of its weight inside VASP's PAW spheres, and another division would give other shares.", "zero_of_the_shifts": "The blank only adds HfO₂ to HfO₂, which should shift nothing, yet its vacuum step lies 0.26 ± 0.05 V from that of the stack with no layer, for an unknown cause. So the zero of these shifts is unsure by about that much, and those from the blank were mostly more negative than the measured ones. This layer's mean shift is negative from the blank and positive from the stack with no layer, so the calculation doesn't show which way it moves a threshold.", "threshold_shift_of_all_cells_V": {"mean": -0.165, "standard_error": 0.072, "cells": 125, "mean_from_the_stack_with_no_layer": 0.103}, "r2SCAN": {"vacuum_step_hafnia_less_silica_eV": -1.449, "slab_gap_eV": 4.029, "highest_filled_state_shares": {"O": 0.95, "Si": 0.0, "Hf": 0.05, "Yb": 0.0, "In": 0.0}, "lowest_empty_state_shares": {"O": 0.37, "Si": 0.02, "Hf": 0.13, "Yb": 0.14, "In": 0.35}, "threshold_shift_V": 0.442, "largest_force_left_eV_per_angstrom": 0.215, "dopants": {"In": {"effective_coordination_number": 5.17, "oxygen_bond_angstrom": 2.154, "share_of_its_oxygens_on_Si": 0.4, "share_of_its_oxygens_on_Hf": 0.5}, "Yb": {"effective_coordination_number": 4.73, "oxygen_bond_angstrom": 2.17, "share_of_its_oxygens_on_Si": 0.62, "share_of_its_oxygens_on_Hf": 0.42}}, "Si_O_Si_bridges": 39, "oxygens_on_one_Si": 18, "O_O_bonds": 0}, "structure_from_the_learned_potentials": {"cell_angstrom": [10.5, 10.5, 29.0], "elements": "O Si O Si O O O O O O Si O Si O O O O Si O Si O O O Si O O Si O O O O Si Si Si O O Si O Si O O O O O O O Si Si Si O Si O Si Si O Si O O O O Si O Si Si O O O O O O Si O O Hf O O Hf Hf Hf Hf O Hf O O Hf O Hf Hf Hf Hf O Hf O O O Hf O O Hf Hf O O O O O O O O O O O Hf Hf O O O O O Hf O Hf Hf O Hf Hf O O O Hf O O O O O O O Hf O O O O O O O O O O O O Yb O O O Yb Yb Yb O O O O In In Yb Yb", "tags": "01110011101001001010010001100110000011100011000111010000011110111111101121121222211212222111122112211222212212121121222121121112222112111112121111111111111111111111", "positions_angstrom": [[3.092, 1.121, 7.61], [4.322, 5.902, 15.452], [4.554, 8.693, 10.437], [6.156, 8.515, 10.882], [2.183, 6.984, 5.819], [3.866, 6.94, 7.86], [1.627, 2.253, 9.556], [6.46, 9.423, 12.143], [9.541, 9.951, 14.941], [9.058, 6.115, 8.528], [10.311, 10.182, 13.547], [5.565, 9.463, 7.452], [1.804, 0.98, 8.576], [0.081, 7.184, 10.585], [3.583, 2.873, 5.796], [0.832, 9.074, 6.458], [0.594, 4.726, 9.749], [8.568, 6.41, 7.018], [7.561, 8.926, 16.25], [7.041, 9.083, 8.013], [3.903, 4.361, 8.093], [9.799, 9.766, 17.616], [1.005, 6.893, 8.131], [4.42, 4.039, 6.579], [9.868, 6.897, 6.128], [6.572, 6.973, 11.301], [9.306, 2.284, 12.066], [9.535, 0.22, 5.449], [8.294, 2.97, 8.079], [2.686, 3.747, 11.351], [2.238, 10.172, 9.477], [8.001, 0.454, 5.982], [0.483, 0.132, 6.184], [3.167, 1.306, 6.005], [6.786, 10.088, 5.244], [8.024, 4.979, 6.395], [0.869, 7.767, 11.887], [5.525, 5.669, 9.379], [6.359, 5.47, 10.724], [7.524, 7.674, 7.26], [7.779, 2.079, 5.804], [0.487, 0.898, 7.631], [7.057, 8.92, 9.595], [8.116, 1.071, 16.578], [7.997, 10.326, 7.511], [5.934, 3.531, 6.786], [3.774, 6.914, 6.215], [7.632, 3.026, 9.644], [1.544, 1.598, 14.713], [1.735, 8.234, 16.251], [7.532, 3.424, 6.727], [2.223, 8.622, 11.538], [3.947, 5.738, 8.966], [5.308, 9.598, 5.855], [4.627, 8.132, 5.504], [0.841, 7.464, 6.607], [4.285, 0.281, 5.437], [8.597, 2.143, 10.605], [6.1, 2.535, 9.77], [9.596, 0.758, 12.588], [1.253, 3.468, 10.579], [4.343, 5.45, 5.751], [0.047, 6.202, 9.269], [3.202, 9.609, 10.672], [7.646, 4.548, 10.366], [1.334, 6.514, 12.858], [0.118, 2.221, 14.919], [3.083, 6.093, 10.242], [1.353, 0.16, 13.937], [1.712, 0.873, 5.373], [8.734, 10.047, 16.346], [5.298, 2.808, 17.45], [3.787, 3.061, 21.749], [3.05, 9.748, 16.228], [5.041, 1.209, 19.456], [8.988, 8.308, 23.704], [1.132, 8.194, 18.431], [10.284, 3.056, 23.332], [2.373, 8.309, 22.231], [5.036, 3.057, 23.333], [6.508, 10.057, 21.941], [6.75, 1.482, 18.229], [0.345, 4.939, 16.141], [9.037, 6.556, 21.746], [1.344, 1.446, 18.451], [8.987, 1.31, 23.703], [10.284, 6.556, 23.331], [10.286, 10.056, 23.332], [7.621, 1.307, 22.228], [3.853, 6.451, 19.685], [4.945, 4.497, 14.88], [4.003, 3.112, 19.552], [10.309, 1.16, 19.667], [9.036, 10.056, 21.746], [3.738, 8.31, 23.707], [1.074, 4.925, 18.039], [3.617, 6.68, 14.224], [3.738, 4.814, 23.708], [2.372, 4.81, 22.232], [6.377, 8.237, 17.696], [10.348, 6.673, 18.027], [0.928, 4.807, 23.754], [3.738, 1.31, 23.706], [8.988, 4.809, 23.704], [1.259, 6.559, 21.943], [7.914, 3.219, 18.076], [9.038, 3.057, 21.745], [6.181, 8.306, 23.752], [8.486, 3.133, 13.162], [6.51, 3.056, 21.943], [2.386, 6.551, 18.324], [5.036, 10.056, 23.333], [9.21, 3.148, 19.658], [5.556, 2.143, 12.987], [6.18, 1.307, 23.754], [2.157, 1.148, 16.279], [1.259, 3.057, 21.944], [1.259, 10.059, 21.944], [7.622, 4.807, 22.228], [4.175, 9.902, 14.729], [2.371, 1.308, 22.232], [8.953, 9.964, 19.624], [7.87, 8.239, 20.147], [7.621, 8.308, 22.229], [3.975, 9.883, 19.526], [2.718, 4.714, 20.152], [7.82, 1.44, 20.02], [3.787, 10.058, 21.748], [5.035, 6.556, 23.332], [6.508, 6.557, 21.941], [3.788, 6.56, 21.748], [7.467, 6.571, 18.137], [2.752, 2.526, 14.235], [0.93, 8.307, 23.756], [4.61, 9.592, 17.484], [2.583, 1.452, 20.04], [8.969, 6.539, 19.606], [5.048, 4.889, 19.086], [2.602, 8.325, 20.089], [0.93, 1.306, 23.756], [7.942, 4.796, 20.161], [6.18, 4.806, 23.754], [10.407, 4.822, 19.684], [2.213, 10.05, 18.288], [2.592, 3.166, 18.053], [7.488, 4.292, 15.603], [5.083, 8.101, 19.429], [0.042, 2.986, 17.925], [7.142, 10.0, 18.524], [5.147, 0.113, 13.114], [3.794, 0.441, 11.461], [5.289, 6.653, 16.519], [2.981, 5.222, 16.182], [3.303, 5.632, 12.22], [9.28, 3.245, 16.086], [1.464, 6.457, 15.088], [10.329, 8.447, 19.874], [5.426, 4.705, 11.89], [10.429, 8.742, 12.791], [0.248, 2.991, 11.748], [6.622, 3.751, 13.772], [6.531, 4.794, 17.45], [4.558, 2.545, 11.152], [3.635, 3.137, 16.067]]}, "structure_after_r2SCAN": {"cell_angstrom": [10.5, 10.5, 29.0], "elements": "O Si O Si O O O O O O Si O Si O O O O Si O Si O O O Si O O Si O O O O Si Si Si O O Si O Si O O O O O O O Si Si Si O Si O Si Si O Si O O O O Si O Si Si O O O O O O Si O O Hf O O Hf Hf Hf Hf O Hf O O Hf O Hf Hf Hf Hf O Hf O O O Hf O O Hf Hf O O O O O O O O O O O Hf Hf O O O O O Hf O Hf Hf O Hf Hf O O O Hf O O O O O O O Hf O O O O O O O O O O O O Yb O O O Yb Yb Yb O O O O In In Yb Yb", "tags": "01110011101001001010010001100110000011100011000111010000011110111111101121121222211212222111122112211222212212121121222121121112222112111112121111111111111111111111", "positions_angstrom": [[3.092, 1.121, 7.61], [3.97, 5.834, 15.3], [4.537, 8.616, 10.414], [6.145, 8.484, 10.858], [2.183, 6.984, 5.819], [3.866, 6.94, 7.86], [1.684, 2.232, 9.59], [6.437, 9.395, 12.117], [9.178, 9.775, 14.604], [9.058, 6.115, 8.528], [10.14, 9.971, 13.351], [5.565, 9.463, 7.452], [1.804, 0.98, 8.576], [0.005, 7.164, 10.477], [3.583, 2.873, 5.796], [0.832, 9.074, 6.458], [0.591, 4.685, 9.698], [8.568, 6.41, 7.018], [7.234, 8.676, 15.972], [7.041, 9.083, 8.013], [3.903, 4.361, 8.093], [9.441, 9.713, 17.234], [1.005, 6.893, 8.131], [4.42, 4.039, 6.579], [9.868, 6.897, 6.128], [6.602, 6.954, 11.262], [9.251, 2.158, 12.003], [9.535, 0.22, 5.449], [8.294, 2.97, 8.079], [2.62, 3.738, 11.374], [2.222, 10.134, 9.432], [8.001, 0.454, 5.982], [0.483, 0.132, 6.184], [3.167, 1.306, 6.005], [6.786, 10.088, 5.244], [8.024, 4.979, 6.395], [0.837, 7.657, 11.754], [5.547, 5.702, 9.305], [6.372, 5.475, 10.644], [7.524, 7.674, 7.26], [7.779, 2.079, 5.804], [0.487, 0.898, 7.631], [7.049, 8.924, 9.59], [7.635, 0.863, 16.1], [7.997, 10.326, 7.511], [5.934, 3.531, 6.786], [3.774, 6.914, 6.215], [7.581, 2.997, 9.608], [1.414, 1.351, 14.434], [1.402, 8.085, 15.968], [7.532, 3.424, 6.727], [2.167, 8.559, 11.465], [3.947, 5.738, 8.966], [5.308, 9.598, 5.855], [4.627, 8.132, 5.504], [0.841, 7.464, 6.607], [4.285, 0.281, 5.437], [8.494, 2.075, 10.57], [6.038, 2.546, 9.685], [9.607, 0.597, 12.338], [1.211, 3.454, 10.584], [4.343, 5.45, 5.751], [0.042, 6.155, 9.217], [3.18, 9.538, 10.623], [7.641, 4.514, 10.34], [1.259, 6.34, 12.633], [0.005, 2.004, 14.629], [3.099, 6.05, 10.254], [1.185, -0.151, 13.822], [1.712, 0.873, 5.373], [8.34, 9.862, 15.985], [5.038, 2.648, 17.022], [3.516, 2.861, 21.313], [2.8, 9.53, 15.893], [4.74, 1.036, 19.025], [8.716, 8.108, 23.268], [0.902, 7.978, 18.07], [10.013, 2.856, 22.896], [2.102, 8.109, 21.795], [4.765, 2.857, 22.897], [6.236, 9.857, 21.505], [6.456, 1.321, 17.821], [-0.002, 4.746, 15.731], [8.765, 6.356, 21.31], [1.071, 1.26, 18.044], [8.716, 1.11, 23.267], [10.013, 6.356, 22.895], [10.014, 9.856, 22.896], [7.35, 1.107, 21.792], [3.604, 6.243, 19.273], [4.594, 4.527, 14.505], [3.706, 2.918, 19.173], [10.041, 0.986, 19.271], [8.765, 9.856, 21.31], [3.467, 8.11, 23.271], [0.796, 4.705, 17.598], [3.332, 6.8, 14.179], [3.466, 4.614, 23.272], [2.1, 4.61, 21.796], [6.183, 8.056, 17.571], [10.118, 6.48, 17.609], [0.657, 4.607, 23.318], [3.466, 1.11, 23.27], [8.716, 4.609, 23.268], [0.988, 6.359, 21.507], [7.662, 3.0, 17.65], [8.767, 2.857, 21.309], [5.91, 8.106, 23.316], [8.385, 2.896, 13.173], [6.238, 2.856, 21.507], [2.112, 6.326, 17.96], [4.764, 9.856, 22.897], [8.947, 2.942, 19.23], [5.408, 2.161, 12.773], [5.909, 1.107, 23.318], [2.012, 0.97, 15.994], [0.987, 2.857, 21.508], [0.988, 9.859, 21.508], [7.351, 4.607, 21.792], [3.967, 9.818, 14.465], [2.1, 1.108, 21.796], [8.693, 9.812, 19.208], [7.551, 8.039, 19.647], [7.35, 8.108, 21.793], [3.67, 9.711, 19.138], [2.452, 4.526, 19.752], [7.549, 1.279, 19.608], [3.516, 9.858, 21.312], [4.764, 6.356, 22.896], [6.237, 6.357, 21.505], [3.516, 6.36, 21.312], [7.278, 6.358, 17.756], [2.634, 2.222, 13.892], [0.658, 8.107, 23.32], [4.327, 9.33, 17.178], [2.301, 1.255, 19.635], [8.752, 6.336, 19.183], [4.795, 4.651, 18.777], [2.322, 8.116, 19.685], [0.658, 1.106, 23.32], [7.687, 4.595, 19.735], [5.909, 4.606, 23.318], [10.14, 4.618, 19.244], [1.92, 9.856, 17.923], [2.32, 2.988, 17.663], [7.245, 4.273, 15.299], [4.796, 7.922, 19.163], [-0.229, 2.784, 17.494], [6.862, 9.875, 18.188], [5.154, 0.132, 13.069], [3.786, 0.371, 11.384], [4.91, 6.428, 16.48], [2.588, 5.04, 15.838], [3.324, 5.581, 12.234], [9.02, 3.078, 15.592], [1.088, 6.351, 14.794], [10.016, 8.254, 19.438], [5.4, 4.715, 11.77], [10.316, 8.504, 12.687], [0.144, 2.963, 11.688], [6.447, 3.774, 13.494], [6.282, 4.618, 17.158], [4.401, 2.457, 10.945], [3.409, 3.002, 15.694]]}, "run_times": ["melt and quench of 2 cells with the learned potential PET-MAD, 64 runs (164 atoms): 4,088 to 6,541 s each on 4 vCPUs (AMD EPYC).", "r²SCAN relaxation in VASP, 127 runs (164 atoms): 902 to 9,894 s each on 16 vCPUs (AMD EPYC, Intel Xeon).", "HSE06 single point in VASP, 4 runs (164 atoms): 1,234 to 2,274 s each on 16 vCPUs (AMD EPYC).", "r²SCAN relaxation in VASP, with no result as it passed its time limit: 24,004 s on 16 vCPUs (AMD EPYC)."]}